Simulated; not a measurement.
{"formula": "Pb4VO5(BO3)", "space_group": "P2_1/c", "property": "electric field gradients and quadrupole couplings", "method": {"name": "r²SCAN", "program": "dft", "known_error": "In our tests on 74 crystals, 83 quadrupole couplings of various elements lay typically 10% from the measured ones, and within 25% four times in five, though small ones can be far off."}, "notes": ["The gradients are for atoms at rest. Vzz is the tensor's principal value of largest size. A coupling is the size of eQVzz/h, for the isotope's tabulated quadrupole moment Q (Stone, IAEA, INDC(NDS)-0833, 2021). A site's number counts its element's sites in the structure's order.", "Spin–orbit coupling is left out, which can move the gradients at and beside Pb. In our tests it moved some heavy elements' by next to nothing, and Bi's in Bi₂Se₃ by over half.", "We haven't compared a gradient at Pb1, Pb2, Pb3 and Pb4 with measurement, so the known error doesn't cover it.", "The remaining notes are on the crystal's structure and ground state.", "In our tests on thirteen oxides of pentavalent V, the gap in r²SCAN was from 13% narrower than the measured one to 30% wider, and more often wider.", "With spin–orbit coupling a gap in r²SCAN is usually too narrow, so it needn't be nearer the real one than the gap without."], "caution": "Some of these results are doubtful; see the notes after them.", "values": {"sites": {"Pb1": {"Vzz_1e21_V_per_m2": -21.0, "asymmetry": 0.5}, "Pb2": {"Vzz_1e21_V_per_m2": -40.6, "asymmetry": 0.18}, "Pb3": {"Vzz_1e21_V_per_m2": -26.6, "asymmetry": 0.84}, "Pb4": {"Vzz_1e21_V_per_m2": 14.2, "asymmetry": 0.67}, "V": {"Vzz_1e21_V_per_m2": 1.16, "asymmetry": 0.8, "isotope": "51V", "quadrupole_coupling_size_MHz": 1.46, "highest_NQR_line_MHz": 0.291}, "B": {"Vzz_1e21_V_per_m2": 2.67, "asymmetry": 0.1, "Vzz_axis": "at 90° to its shortest bond (to O)", "isotope": "11B", "quadrupole_coupling_size_MHz": 2.62, "highest_NQR_line_MHz": 1.31}, "O1": {"Vzz_1e21_V_per_m2": -6.57, "asymmetry": 0.49, "isotope": "17O", "quadrupole_coupling_size_MHz": 4.07, "highest_NQR_line_MHz": 1.17}, "O2": {"Vzz_1e21_V_per_m2": -5.52, "asymmetry": 0.87, "isotope": "17O", "quadrupole_coupling_size_MHz": 3.42, "highest_NQR_line_MHz": 0.922}, "O3": {"Vzz_1e21_V_per_m2": -5.32, "asymmetry": 0.54, "isotope": "17O", "quadrupole_coupling_size_MHz": 3.3, "highest_NQR_line_MHz": 0.941}, "O4": {"Vzz_1e21_V_per_m2": 1.3, "asymmetry": 0.51, "isotope": "17O", "quadrupole_coupling_size_MHz": 0.802, "highest_NQR_line_MHz": 0.23}, "O5": {"Vzz_1e21_V_per_m2": -1.02, "asymmetry": 0.7, "isotope": "17O", "quadrupole_coupling_size_MHz": 0.631, "highest_NQR_line_MHz": 0.176}, "O6": {"Vzz_1e21_V_per_m2": -0.98, "asymmetry": 0.64, "isotope": "17O", "quadrupole_coupling_size_MHz": 0.605, "highest_NQR_line_MHz": 0.17}, "O7": {"Vzz_1e21_V_per_m2": 1.24, "asymmetry": 0.29, "isotope": "17O", "quadrupole_coupling_size_MHz": 0.769, "highest_NQR_line_MHz": 0.227}, "O8": {"Vzz_1e21_V_per_m2": 2.92, "asymmetry": 0.34, "isotope": "17O", "quadrupole_coupling_size_MHz": 1.81, "highest_NQR_line_MHz": 0.53}}}, "structure": {"cell": {"a": 10.442, "b": 7.143, "c": 12.964, "beta": 113.03}, "sites": [["Pb", "4e", 0.0433, 0.1908, 0.4229], ["Pb", "4e", 0.2555, 0.0103, 0.798], ["Pb", "4e", 0.2639, 0.5142, 0.7685], ["Pb", "4e", 0.3558, 0.7297, 0.0669], ["V", "4e", 0.3965, 0.2453, 0.1003], ["B", "4e", 0.037, 0.7378, 0.3584], ["O", "4e", 0.0251, 0.1285, 0.5982], ["O", "4e", 0.036, 0.0952, 0.2106], ["O", "4e", 0.1783, 0.7496, 0.8831], ["O", "4e", 0.2045, 0.7122, 0.1653], ["O", "4e", 0.2834, 0.0612, 0.0856], ["O", "4e", 0.3145, 0.0995, 0.4943], ["O", "4e", 0.429, 0.1406, 0.7229], ["O", "4e", 0.4492, 0.6707, 0.4046]], "relaxed_in": "r²SCAN", "starting_structure": "a calculated one from the Materials Project"}, "ground_state": {"method": "r²SCAN", "program": "dft", "energy_above_hull_meV_per_atom": 0, "magnetic_order": "none"}, "notes_on_the_results": {"notes": ["Among the atoms of B, Vzz lies along 2 different directions.", "By Löwdin's projections, B's p orbital along the axis of Vzz holds 0.53 electrons, and the two across it 0.64 each on average. These counts move charge from anions to cations, so they compare only between sites with like neighbours, and to about 0.03 electron. In our tests an imbalance of under 0.2 electron followed the gradient poorly.", "Where the asymmetry is near 1, Vzz's sign and axis say little.", "The remaining notes are on the crystal's structure and ground state.", "The ground state's band edges weren't searched for again with spin–orbit coupling, so its gap with that may be too wide."]}, "run_times": {"this_property": ["r²SCAN single point with electric field gradients (56 atoms, 50 k-points): 37 s on 16 vCPUs (AMD EPYC).", "r²SCAN single point (56 atoms, 50 k-points): 1.8 min on 16 vCPUs (Intel Xeon).", "Together these used 39 vCPU-minutes."]}}